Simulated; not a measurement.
{"formula": "BiCdO2Cl", "space_group": "P2_1/m", "property": "the band gap in LAK, TASK, mTASK or HLE17, semilocal stand-ins for a hybrid", "method": {"name": "a meta-GGA made for gaps, starting from the crystal as relaxed in r²SCAN+rVV10", "program": "VASP 6.6.1", "settings": {"functional": "HLE17"}, "run_in": "HLE17", "in_general": "Each meta-GGA is self-consistent on the ground state's structure and magnetic order, without spin–orbit coupling. In our tests against measured gaps, mean errors for s–p semiconductors and wide-gap insulators were: TASK +0.1 and −0.5 eV, mTASK +0.4 and +0.5, LAK −0.2 and −2.4, HLE17 −0.3 and −1.7, and r²SCAN −0.6 and −2.5. All were low for oxides with empty d shells, and TASK averaged −0.7 in oxides and fluorides. VASP gives the levels, and our own scripts find the band edges. Any check in GPAW calls Libxc through a wrapper of our own for LAK and HLE17, and makes some of its PAW files afresh.", "caveats": ["HLE17's authors scaled its exchange and correlation empirically, partly to match semiconductors' measured band gaps, and this crystal may have been among those used."]}, "structure": {"cell": {"a": 6.035, "b": 4.132, "c": 7.586, "beta": 101.66}, "sites": [["Bi", "2e", 0.193, 0.25, 0.406], ["Cd", "2e", 0.1616, 0.25, 0.9083], ["O", "2e", 0.956, 0.25, 0.5921], ["O", "2e", 0.9876, 0.25, 0.1467], ["Cl", "2e", 0.5448, 0.25, 0.8171]], "relaxed_in": "r²SCAN+rVV10", "starting_structure": "a measured one from the Crystallography Open Database"}, "values": {"band_gap_in_HLE17_in_eV": 3.89, "excess_of_the_least_direct_gap_over_the_band_gap_in_HLE17_in_eV": 0.07}, "notes_on_the_results": {"notes": ["Band gap in HLE17, by VASP, on the structure that r²SCAN+rVV10 gave: 3.89 eV, indirect, from a point near k = (0.2, 0, 0.21) to the zone-boundary point k = (0, 0, 0.5). At their nearest, the two edges' k-points lie 0.29 Å⁻¹ apart. The least direct gap is 3.96 eV, at the zone-boundary point k = (0, 0, 0.5). Here k is in the reciprocal axes of the conventional cell.", "Band gap in r²SCAN+rVV10 itself, by our DFT code in the ground state: 3.47 eV, indirect, from a point near k = (0.19, 0, 0.23) to the zone-boundary point k = (0, 0, 0.5)."]}, "run_times": {"this_calculation": ["VASP, HLE17 ground state and band-edge search (10 atoms, 48 k-points): 6.1 min on 16 vCPUs (AMD EPYC)."]}}